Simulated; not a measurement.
{"formula": "CoGeO3", "space_group": "C2/c", "property": "magnetic ordering temperature, exchange couplings and magnons", "method": {"name": "r²SCAN+U (U = 2.3 eV on Co) fit to collinear orders' energies, with a classical Monte Carlo", "program": "The DFT code and UppASD 6.0.2", "known_error": "On oxides and fluorides with a U it was mostly too low, and came within a quarter of the measured ordering temperature for 7 of 9 in our first test but only 1 of 11 in a second, where it gave 0.1 to 2 times the measured one, and it was far too high for a ferromagnetic iodide."}, "notes": ["The couplings are from the energies of collinear orders, with the relaxed crystal held. 26 runs were made, in cells of up to 40 atoms. The k-meshes have 24 to 48 points.", "The magnons are from linear spin-wave theory without anisotropy.", "The Curie–Weiss temperature is much rougher than an ordering temperature, and can have the wrong sign where couplings compete.", "A coupling's neighbours are the number of such pairs that an atom of its first site has, on average.", "With the same couplings, quantum spins S would have mean-field and Curie–Weiss temperatures (S + 1)/S times as large as these classical ones.", "With a U the couplings and magnons may still be too strong. Classical spins order too low, which can hide that in the temperature.", "An element's sites are numbered as they come in the structure.", "The remaining notes are on the crystal's structure and ground state.", "A real form can lie above another if it is made at high pressure or temperature. DFT can also misrank two forms, as r²SCAN puts rutile above anatase, and hcp Co above bcc.", "In our tests on oxides, the gap in r²SCAN with a U missed measured ones by 0.5 eV on average, and was about as often too wide as too narrow.", "r²SCAN+U can choose the wrong magnetic order, or give one to a crystal that really has none."], "caution": "The crystal's structure or ground state is in some doubt; see the notes after the results.", "structure": {"cell": {"a": 9.636, "b": 9.051, "c": 5.184, "beta": 101.16}, "sites": [["Co", "4e", 0, 0.0923, 0.25], ["Co", "4e", 0, 0.7309, 0.25], ["Ge", "8f", 0.1983, 0.4063, 0.2873], ["O", "8f", 0.1175, 0.2564, 0.1177], ["O", "8f", 0.1173, 0.0908, 0.6349], ["O", "8f", 0.1389, 0.4326, 0.593]], "relaxed_in": "r²SCAN+U (U = 2.3 eV on Co)", "starting_structure": "a measured one from the Crystallography Open Database"}, "values": {"neel_temperature_K": 31, "mean_field_temperature_K": 49, "curie_weiss_temperature_K": 18, "model_keeps_the_order": true, "magnon_bandwidth_meV": 16, "fastest_magnon_speed_km_per_s": 1.9, "slowest_magnon_speed_km_per_s": 0.67, "mean_spins_with_what_they_induce_μB": {"Co1": 3.0, "Co2": 3.0}, "chief_couplings": [{"pair": "Co1–Co2", "distance_Å": 3.05, "neighbours": 2, "spins": "parallel", "J_meV": 3.29}, {"pair": "Co1–Co2", "distance_Å": 3.27, "neighbours": 1, "spins": "parallel", "J_meV": 0.8}, {"pair": "Co1–Co2", "distance_Å": 4.98, "neighbours": 2, "spins": "opposed", "J_meV": 0.1}, {"pair": "Co1–Co2", "distance_Å": 5.78, "neighbours": 1, "spins": "parallel", "J_meV": -0.73}, {"pair": "Co1–Co2", "distance_Å": 5.8, "neighbours": 2, "spins": "opposed", "J_meV": -0.96}, {"pair": "Co1–Co2", "distance_Å": 6.13, "neighbours": 2, "spins": "parallel", "J_meV": -0.34}, {"pair": "Co1–Co2", "distance_Å": 6.48, "neighbours": 2, "spins": "opposed", "J_meV": -0.16}, {"pair": "Co1–Co1", "distance_Å": 3.08, "neighbours": 2, "spins": "parallel", "J_meV": 2.42}, {"pair": "Co1–Co1", "distance_Å": 5.77, "neighbours": 2, "spins": "opposed", "J_meV": -1.18}, {"pair": "Co2–Co2", "distance_Å": 5.02, "neighbours": 2, "spins": "opposed", "J_meV": 0.17}, {"pair": "Co2–Co2", "distance_Å": 5.91, "neighbours": 2, "spins": "opposed", "J_meV": -0.77}]}, "measured": ["The measured magnetic order is antiferromagnetic, at 3 K, by neutron diffraction, on a twinned single crystal (Guo et al., arXiv:2109.07367, 2021).", "The measured Néel temperature is about 33.5 K, by magnetic susceptibility, on a single crystal (Zhao et al., arXiv:2103.14505, 2021).", "A real order can be non-collinear, or repeat over a longer distance than any of the few arrangements that are calculated.", "Measured: Curie-Weiss temperature -14 K (monoclinic)."], "ground_state": {"method": "r²SCAN+U", "program": "dft", "energy_above_hull_meV_per_atom": 12, "magnetic_order": "antiferromagnetic"}, "notes_on_the_results": {"notes": ["They are fitted to E = −Σ J e·e over pairs of unit vectors, so a positive J favours parallel spins. There are 16 couplings, out to 6.6 Å, which take in those of longer bonds. Of the couplings, 5 are too small to tell from none, and taken as none. The fit misses the energies by 0.10 meV per spin, where those energies span 13 meV per spin.", "All of one atom's couplings add up to: Co1 +15.2, Co2 +9.21 meV. In such a sum each counts as positive where it favours this order. In the model, parallel spins lie 3.8 meV per spin above this order, with the structure held.", "In the model this order is stable against every small turn, so no spiral, canting or other order lies lower.", "The remaining notes are on the crystal's structure and ground state.", "One compound that might be among its lowest competing phases, Co₂₉Ge₁₃O₅₆ (from the Materials Project, space group R3, with 98 atoms in its primitive cell), went uncalculated, so the energy above the hull may be too low.", "Another structure of this formula, one built by analogy with a form of MnGeO₃, in space group R-3, lies 8 meV per atom below the crystal."]}, "run_times": {"this_property": ["r²SCAN+U single point, 20 runs (40 atoms, 24 k-points, spin-polarised): 22 s to 2.5 min each on 16 vCPUs, summing to 16 min.", "r²SCAN+U single point, 6 runs (20 atoms, 48 k-points, spin-polarised): 60 s to 2.1 min each on 4 vCPUs (AMD EPYC), summing to 9.5 min.", "UppASD, classical Heisenberg Monte Carlo temperature scan with the model's ground state and spin waves (8 spins and 64 couplings per cell, supercells of some thousands of spins): 22 s on 16 vCPUs (Intel Xeon).", "Together these used 5.0 vCPU-hours."]}}